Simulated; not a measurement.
{"formula": "AgTa2F12", "space_group": "P-1", "property": "vacancy", "of": {"defect": "F vacancy", "charge": 0}, "method": {"name": "r²SCAN+rVV10 supercell, relaxed in a fixed cell", "program": "dft", "known_error": "In 25 pure metals the vacancy's energy was 0.3 eV from the measured one on average and up to 1.1 eV off, and five vacancies other than O's in compounds with a gap were 0.2 to 1.1 eV too low; no alloy or metallic compound was checked, and of magnetic compounds only two oxides, whose O vacancies were 0.3 and 0.9 eV too high."}, "notes": ["Only the neutral defect was calculated, though in a crystal with a gap a charged one may cost less.", "An element's sites are numbered in the order in which the structure lists them.", "The values leave out spin–orbit coupling.", "The remaining notes are on the crystal's structure and ground state.", "Without a U, the gap in r²SCAN+rVV10 of a compound with moments on an open d shell can be several times too narrow.", "r²SCAN+rVV10 can choose the wrong magnetic order, or give one to a crystal that really has none."], "caution": "The crystal's structure or ground state is in some doubt; see the notes after the results.", "values": {"formation_energy_with_its_atom_put_in_its_element_eV": null, "element_as": null, "change_of_net_moment_muB": null}, "structure": {"cell": {"a": 4.975, "b": 5.417, "c": 8.782, "alpha": 76.56, "beta": 88.6, "gamma": 65.64}, "sites": [["Ag", "1a", 0, 0, 0], ["Ta", "2i", 0.2335, 0.5262, 0.7218], ["F", "2i", 0.1669, 0.2461, 0.2743], ["F", "2i", 0.1995, 0.2797, 0.9253], ["F", "2i", 0.1799, 0.2804, 0.6237], ["F", "2i", 0.2893, 0.7417, 0.8663], ["F", "2i", 0.2972, 0.7504, 0.545], ["F", "2i", 0.3525, 0.6907, 0.2242]], "relaxed_in": "r²SCAN+rVV10", "starting_structure": "a measured one from the Crystallography Open Database"}, "ground_state": {"method": "r²SCAN+rVV10", "program": "dft", "energy_above_hull_meV_per_atom": 0, "magnetic_order": "ferromagnetic", "kind_of_order_is_decided_in_this_method": false}, "notes_on_the_results": {"notes": ["Its energy isn't settled. Of the 51 atoms over 5.0 Å away, it moves 1 by more than the 0.5 Å that is allowed. The largest such move is F's 0.51 Å, so the supercell may be too small for it, or the crystal unstable. In a supercell of 90 atoms that repeats every 11.3 Å, the calculation gave 2.33 eV for the vacancy on F6, against F₂ molecules. The cell's net moment changed by −1.00 μB. A lone vacancy's energy in this crystal may be very different, so nothing here counts as a value. A learned potential (PET-OMat) gave DFT its first guess.", "The remaining notes are on the crystal's structure and ground state.", "Its volume ends 6% smaller than in the measured structure from which it began. The calculation leaves out thermal and zero-point expansion.", "The magnetic order is undecided, since the lowest states are too close to rank with confidence."]}, "run_times": {"this_property": ["The learned potential PET-OMat, relaxations of a supercell with a vacancy (89 atoms, 6 defect positions): 5.9 min on 16 vCPUs (AMD EPYC).", "r²SCAN+rVV10 relaxation in a fixed cell, 12 runs (8 k-points, spin-polarised): from 2.3 min (90 atoms, 8 steps) to 5.0 min (89 atoms, 16 steps) on 16 vCPUs (AMD EPYC), summing to 42 min.", "r²SCAN+rVV10 single point, 28 runs (spin-polarised): from 6 s (15 atoms, 48 k-points) to 2.6 min (89 atoms, 18 k-points) on 16 vCPUs (AMD EPYC), summing to 35 min.", "Together these used 22 vCPU-hours.", "Its runs, timed or not, include those on the perfect crystal, but not any shared ones behind its element's energy."]}}